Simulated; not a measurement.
{"formula": "La6Co3Cu", "space_group": "P2_1/m", "property": "electric field gradients and quadrupole couplings", "method": {"name": "r²SCAN", "program": "dft", "known_error": "In our tests on 74 crystals, 83 quadrupole couplings of various elements lay typically 10% from the measured ones, and within 25% four times in five, though small ones can be far off."}, "notes": ["The gradients are for atoms at rest. Vzz is the tensor's principal value of largest size. A coupling is the size of eQVzz/h, for the isotope's tabulated quadrupole moment Q (Stone, IAEA, INDC(NDS)-0833, 2021). A site's number counts its element's sites in the structure's order.", "The remaining notes are on the crystal's structure and ground state.", "r²SCAN puts the magnetic metals Cr, Fe and Co too low in energy beside many of their compounds, so one that has been made can seem unstable, most of all where that element is among its competing phases."], "caution": "Some of these results are doubtful; see the notes after them.", "structure": {"cell": {"a": 11.775, "b": 4.012, "c": 12.461, "beta": 112.41}, "sites": [["La", "2e", 0.0486, 0.25, 0.3854], ["La", "2e", 0.2497, 0.25, 0.7861], ["La", "2e", 0.4139, 0.25, 0.5728], ["La", "2e", 0.4298, 0.25, 0.0963], ["La", "2e", 0.741, 0.25, 0.7377], ["La", "2e", 0.9165, 0.25, 0.0706], ["Co", "2e", -0.0031, 0.25, 0.7769], ["Co", "2e", 0.411, 0.25, 0.3353], ["Co", "2e", 0.6712, 0.25, 0.0522], ["Cu", "2e", 0.7949, 0.25, 0.426]], "relaxed_in": "r²SCAN", "starting_structure": "a calculated one from the Alexandria database"}, "values": {"sites": {"La1": {"Vzz_1e21_V_per_m2": 5.09, "asymmetry": 0.12, "isotope": "139La", "quadrupole_coupling_size_MHz": 25.4, "highest_NQR_line_MHz": 5.43}, "La2": {"Vzz_1e21_V_per_m2": 4.8, "asymmetry": 0.07, "isotope": "139La", "quadrupole_coupling_size_MHz": 23.9, "highest_NQR_line_MHz": 5.12}, "La3": {"Vzz_1e21_V_per_m2": 3.78, "asymmetry": 0.43, "isotope": "139La", "quadrupole_coupling_size_MHz": 18.8, "highest_NQR_line_MHz": 3.96}, "La4": {"Vzz_1e21_V_per_m2": -8.11, "asymmetry": 0.81, "isotope": "139La", "quadrupole_coupling_size_MHz": 40.4, "highest_NQR_line_MHz": 8.05}, "La5": {"Vzz_1e21_V_per_m2": -3.43, "asymmetry": 0.5, "isotope": "139La", "quadrupole_coupling_size_MHz": 17.1, "highest_NQR_line_MHz": 3.57}, "La6": {"Vzz_1e21_V_per_m2": -5.0, "asymmetry": 0.86, "isotope": "139La", "quadrupole_coupling_size_MHz": 24.9, "highest_NQR_line_MHz": 4.91}, "Co1": {"Vzz_1e21_V_per_m2": -4.53, "asymmetry": 0.55, "isotope": "59Co", "quadrupole_coupling_size_MHz": 46.0, "highest_NQR_line_MHz": 9.54}, "Co2": {"Vzz_1e21_V_per_m2": -6.17, "asymmetry": 0.53, "isotope": "59Co", "quadrupole_coupling_size_MHz": 62.6, "highest_NQR_line_MHz": 13.0}, "Co3": {"Vzz_1e21_V_per_m2": -5.23, "asymmetry": 0.41, "isotope": "59Co", "quadrupole_coupling_size_MHz": 53.2, "highest_NQR_line_MHz": 11.2}, "Cu": {"Vzz_1e21_V_per_m2": -1.13, "asymmetry": 0.99, "isotope": "63Cu", "quadrupole_coupling_size_MHz": 6.0, "highest_NQR_line_MHz": 3.46}}}, "ground_state": {"method": "r²SCAN", "program": "dft", "energy_above_hull_meV_per_atom": 121, "magnetic_order": "none"}, "notes_on_the_results": {"notes": ["By Löwdin's projections, Cu's d orbitals hold 9.73 electrons, and dxy + dx²−y² − (dxz + dyz)/2 − dz² is 0.00, with z along the axis of Vzz. These counts move charge from anions to cations, so they compare only between sites with like neighbours, and to about 0.03 electron. A positive imbalance makes Vzz more positive, but uneven p orbitals, which aren't counted, often outweigh it.", "At La1, La2, La3, La4, La5, La6, Co1, Co2 and Co3, a coarser mesh of k-points may change the gradient by up to a quarter, or by 0.04 × 10²¹ V/m² where it is small.", "Where the asymmetry is near 1, Vzz's sign and axis say little."]}, "run_times": {"this_property": ["r²SCAN single point with electric field gradients, 2 runs (20 atoms): 59 s (168 k-points) and 1.9 min (320 k-points) on 16 vCPUs (Intel Xeon).", "r²SCAN single point (20 atoms, 168 k-points): 82 s on 16 vCPUs (Intel Xeon).", "Together these used 67 vCPU-minutes."]}}